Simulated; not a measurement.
{"formula": "Cu2CdO4", "space_group": "I4_1/a", "property": "Seebeck coefficient against doping and temperature", "of": {"carriers": "holes"}, "method": {"name": "Boltzmann equation at a constant relaxation time, on HSE06's bands with spin–orbit coupling, as our own script fitted them to its levels and r²SCAN's", "program": "The DFT code and BoltzTraP2 26.3.1", "known_error": "In our tests on 16 doped crystals with gaps under 1 eV in r²SCAN, it missed 66 measured coefficients by 20 μV/K in the median, and nine in ten by under 70."}, "notes": ["BoltzTraP2 interpolated the bands from 75 k-points that symmetry leaves distinct, and misses further points near the edges by about 1 meV.", "Each mass is that of one parabolic band with as many holes and the same conductivity or Seebeck coefficient.", "The values without an axis are for grains of all orientations side by side.", "While one sign of carrier conducts, the coefficient depends on how the relaxation time changes with energy, and not on its length. The second set of values has scattering in proportion to the density of states, which in doped crystals missed measurements by more, nearly always falling short, and sometimes had the wrong sign.", "Doping only moves the Fermi level in the static crystal's bands, which is crude at 10²¹ per cm³. Phonon drag and polarons are left out, and whether the crystal can be so doped or so heated isn't calculated.", "The remaining notes are on the crystal's structure and ground state.", "The gap of an oxide of Zn, Cd, In or tetravalent Sn in r²SCAN is often half the real one."], "caution": "Some of these results are doubtful; see the notes after them.", "values": {"net_doping_per_cm3": [1e+18, 1e+19, 1e+20, 1e+21], "seebeck_coefficient_microvolt_per_K": {"300 K": [682, 484, 288, 115], "600 K": [763, 564, 367, 175], "900 K": [804, 606, 408, 212]}, "seebeck_coefficient_with_scattering_by_density_of_states_microvolt_per_K": {"300 K": [628, 430, 236, 65], "600 K": [707, 509, 311, 122], "900 K": [753, 557, 359, 165]}, "seebeck_coefficient_by_axis_microvolt_per_K": {"a": {"300 K": [673, 475, 280, 117], "600 K": [766, 568, 371, 183], "900 K": [812, 615, 417, 223]}, "c": {"300 K": [691, 492, 296, 113], "600 K": [759, 560, 362, 167], "900 K": [794, 596, 398, 200]}}, "conductivity_over_relaxation_time_1e18_per_ohm_m_s": {"300 K": [0.0071, 0.071, 0.71, 6.8], "600 K": [0.006, 0.06, 0.59, 5.5], "900 K": [0.0046, 0.046, 0.46, 4.2]}, "conductivity_over_relaxation_time_by_axis_1e18_per_ohm_m_s": {"a": {"300 K": [0.0054, 0.054, 0.54, 4.9], "600 K": [0.0045, 0.045, 0.44, 4.1], "900 K": [0.0036, 0.036, 0.35, 3.3]}, "c": {"300 K": [0.011, 0.11, 1.1, 11], "600 K": [0.009, 0.09, 0.9, 8.2], "900 K": [0.0068, 0.068, 0.67, 6.1]}}, "undoped_seebeck_coefficient_microvolt_per_K": {"900 K": -602}, "undoped_seebeck_coefficient_with_scattering_by_density_of_states_microvolt_per_K": {"900 K": -925}, "undoped_seebeck_coefficient_by_axis_microvolt_per_K": {"a": {"900 K": -760}, "c": {"900 K": -110}}, "undoped_conductivity_over_relaxation_time_1e18_per_ohm_m_s": {"900 K": 0.00018}, "undoped_conductivity_over_relaxation_time_by_axis_1e18_per_ohm_m_s": {"a": {"900 K": 0.0002}, "c": {"900 K": 0.00013}}, "undoped_carriers_of_each_sign_per_cm3": {"900 K": 8500000000000000.0}, "fermi_level_below_the_valence_band_top_eV": {"300 K": [-0.14, -0.08, -0.02, 0.07], "600 K": [-0.34, -0.22, -0.1, 0.04], "900 K": [-0.57, -0.39, -0.21, -0.02]}, "conductivity_mass_in_electron_masses": {"300 K": [4.0, 4.0, 4.0, 4.1], "600 K": [4.7, 4.7, 4.7, 5.2], "900 K": [6.1, 6.1, 6.1, 6.6]}, "seebeck_mass_in_electron_masses": {"300 K": [4.3, 4.3, 4.3, 4.3], "600 K": [4.0, 4.0, 4.0, 3.9], "900 K": [3.7, 3.7, 3.7, 3.6]}, "highest_power_factor_over_relaxation_time_1e10_W_per_m_K2_s": {"300 K": 9.3, "600 K": 17, "900 K": 19}, "doping_at_that_power_factor_per_cm3": {"300 K": 7e+20, "600 K": 1e+21, "900 K": 1e+21}, "seebeck_coefficient_at_that_power_factor_microvolt_per_K": {"300 K": 140, "600 K": 175, "900 K": 212}, "gap_of_these_bands_eV": 1.76}, "structure": {"origin_choice": 2, "cell": {"a": 5.648, "c": 9.355}, "sites": [["Cu", "8c", 0, 0, 0], ["Cd", "4b", 0, 0.25, 0.625], ["O", "16f", 0.1422, 0.0284, 0.8251]], "relaxed_in": "r²SCAN", "starting_structure": "a calculated one from the Materials Project"}, "ground_state": {"method": "r²SCAN", "program": "dft", "energy_above_hull_meV_per_atom": 0, "magnetic_order": "none"}, "notes_on_the_results": {"notes": ["The bands are r²SCAN's, corrected by a fit to HSE06's own levels at 48 k-points. Near the edges the fit misses a point that is left out of it by about 8 meV, on average.", "The bands have a gap of 1.76 eV, against a gap of 0.60 eV in r²SCAN with spin–orbit coupling.", "Within 0.3 eV of their top, the valence bands have maxima at Γ (one valley).", "The undoped values hang on the gap, and the coefficient above all on the assumption that electrons and holes have the same relaxation time. At 900 K they hold only for a perfect crystal, since a real one's defects can outnumber so few carriers. At 900 K the coefficient can be tens of μV/K off, since the sums count no state over 18 kT from the Fermi level. At 300 and 600 K the gap is too wide for the sums to give them.", "The highest power factor is sought among the dopings of 10¹⁷ to 10²¹ per cm³ that give the coefficient the carriers' own sign, and leave the Fermi level within 0.5 eV of the gap. At 600 and 900 K it is still rising at one of those limits."]}, "run_times": {"this_property": ["r²SCAN+SOC single point with band energies, 4 runs (14 atoms, 5×5×5 k-mesh): from 11 s (bands at 11 k-points) to 27 s (bands at 74 k-points) on 16 vCPUs (AMD EPYC), summing to 68 s.", "Gaussian-process model of a hybrid's correction to the bands, 4 runs: 1 s each on 4 vCPUs (AMD EPYC), summing to 4 s.", "HSE06+SOC single point with band energies, 4 runs (14 atoms, 3×3×3 k-mesh, light settings): from 73 s (bands at 9 k-points) to 1.7 min (bands at 12 k-points) on 16 vCPUs (AMD EPYC), summing to 5.8 min.", "BoltzTraP2, band interpolation and Boltzmann transport (14 atoms, 10 bands, 75 irreducible k-points): 4 s on 4 vCPUs (AMD EPYC).", "BoltzTraP2, band interpolation and search for valleys (14 atoms, 10 bands, 75 irreducible k-points): 2 s on 4 vCPUs (AMD EPYC).", "Together these used 1.9 vCPU-hours."]}}